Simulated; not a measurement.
{"formula": "C13H13NO2", "space_group": "Cc", "property": "refractive index and optical absorption", "method": {"name": "r²SCAN+rVV10 by independent particles, moved to HSE06's gap, without excitons, local fields, phonons or spin–orbit coupling", "program": "dft", "known_error": "In our tests on three crystals of molecules or rare-gas atoms the refractive index was 6 to 9% too high, partly because their relaxed cells are denser than the measured ones."}, "notes": ["Local fields, which are strong in a molecule or a molecular ion, would lower the index most along its bonds, and can halve the birefringence, though they hardly changed a carbonate's.", "The onsets rest on HSE06's gap, which is too narrow in such crystals, and leave out excitons, which lower a real edge and so take back much of that error, or reverse it. In our two tests, that gap lay 0.3 and 0.4 eV above the measured edge of absorption.", "The remaining notes are on the crystal's structure and ground state.", "In a crystal of molecules, the gap in r²SCAN+rVV10 was typically 35 to 45% narrower than by G₀W₀ in our tests."], "structure": {"cell": {"a": 7.069, "b": 16.252, "c": 8.561, "beta": 101.01}, "sites": [["C", "4a", 0, 0.0382, 0], ["C", "4a", 0.0105, 0.1872, 0.7966], ["C", "4a", 0.0345, 0.4048, 0.9088], ["C", "4a", 0.1502, 0.1199, 0.2715], ["C", "4a", 0.1884, 0.1605, 0.9134], ["C", "4a", 0.1964, 0.0769, 0.0035], ["C", "4a", 0.2146, 0.1378, 0.4319], ["C", "4a", 0.2288, 0.3639, 0.4383], ["C", "4a", 0.2782, 0.0901, 0.1779], ["C", "4a", 0.3067, 0.323, 0.3052], ["C", "4a", 0.4066, 0.1251, 0.5005], ["C", "4a", 0.451, 0.357, 0.6921], ["C", "4a", 0.4703, 0.0777, 0.248], ["H", "4a", 0.014, 0.016, 0.5768], ["H", "4a", 0.043, 0.2403, 0.7286], ["H", "4a", 0.0709, 0.4449, 0.6767], ["H", "4a", 0.1129, 0.162, 0.5004], ["H", "4a", 0.1238, 0.4112, 0.3887], ["H", "4a", 0.1851, 0.4127, 0.9627], ["H", "4a", 0.1543, 0.3175, 0.4961], ["H", "4a", 0.2208, 0.2115, 0.9983], ["H", "4a", 0.2069, 0.2781, 0.2413], ["H", "4a", 0.2873, 0.0339, 0.9531], ["H", "4a", 0.3064, 0.1624, 0.8478], ["H", "4a", 0.4566, 0.1395, 0.625], ["H", "4a", 0.4298, 0.4801, 0.3808], ["O", "4a", 0.3642, 0.2998, 0.7415], ["O", "4a", 0.3938, 0.3739, 0.1998], ["N", "4a", 0.3779, 0.4005, 0.5578]], "relaxed_in": "r²SCAN+rVV10", "starting_structure": "a measured one from the Crystallography Open Database"}, "values": {"refractive_index_at_long_wavelengths": 1.75, "electronic_permittivity": 3.06, "refractive_index_at_589_nm": 1.78, "refractive_index_at_589_nm_by_polarisation": {"along b": 1.66, "at 33° from c": 1.8, "at 44° from a": 1.88}, "birefringence_at_long_wavelengths": 0.195, "birefringence_at_589_nm": 0.222, "abbe_number": 29, "onset_of_direct_absorption_at_1_per_μm_eV": 4.67, "onset_above_band_gap_eV": 0.04, "onset_of_direct_absorption_at_10_per_μm_eV": 4.71, "direct_absorption_at_589_nm_per_μm": 0, "efficiency_of_an_ideal_solar_cell_0.5_μm_thick_by_direct_absorption_percent": 0.0}, "ground_state": {"method": "r²SCAN+rVV10", "program": "dft", "energy_above_hull_meV_per_atom": 212, "magnetic_order": "none"}, "notes_on_the_results": {"notes": ["Every transition is moved up by 0.99 eV, which makes the least direct gap 4.65 eV, as in HSE06. The band gap in HSE06 is 4.63 eV, and without phonons nothing is absorbed between the two.", "The transition across r²SCAN+rVV10's least direct gap, at Γ, is forbidden or nearly so: its Kane energy 2|p|²/m is under 0.01 eV. The first transition at that point whose mean Kane energy is 1 eV or more lies 1.07 eV higher. But absorption is strong just above that gap, so the transition across the least direct gap doesn't describe the edge.", "The polarisations' onsets lie close together: their spread, from where one reaches 1 per μm to where all do, is 0.03 eV.", "Up to 12 eV, the mean ε₂, smoothed by 0.1 eV, has 5 peaks, of which the lowest in energy and the most prominent are 3.3 at 5.4 eV, 3.2 at 5.7 eV, 3.4 at 6.3 eV and 1.1 at 7.9 eV."]}, "run_times": {"this_property": ["HSE06 single point with band energies (58 atoms, 12 k-points, bands at 6 k-points): 1.7 min on 16 vCPUs (Intel Xeon).", "r²SCAN+rVV10 single point with independent-particle optics (58 atoms, 45 k-points, 209 bands, k·p interpolation between the k-points): 85 s on 16 vCPUs (Intel Xeon).", "r²SCAN+rVV10 single point with independent-particle optics (58 atoms, 45 k-points, 1 k-point for the optics, 83 empty bands): 66 s on 16 vCPUs (Intel Xeon).", "Together these used 67 vCPU-minutes."]}}